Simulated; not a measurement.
{"series": "A molecule breaks one of a surface atom's bonds (the etchant: HF; the proton's relay: HF; the surface: amorphous SiO₂ with 4.1 F per nm²; the site: 2; the atom's end groups at first: F₂; the kind of bond: one to the solid; the earlier steps' gas: HF)", "what_changes": "the number of earlier steps on that atom", "about": "These values are gathered from the members' own records, and the series may have further members that aren't given here. A pair of members is compared in the methods that have both. The methods disagree on it if two put it in opposite orders, each by more than any stated margin, and it's otherwise too close to tell if one is within that margin. Signs are counted likewise. A percentage is null where the mean size is within the margin. Agreement between methods doesn't show that they're right.", "quantities": [{"quantity": "the barrier from the lowest earlier minimum on the surface to the saddle, in eV", "methods_and_checks": ["Plane-wave PAW DFT on slabs in VASP 6.6.1, with no zero-point terms. A learned potential proposed the structures, r²SCAN+rVV10 converged them, and any other method is a single point on those. Where 17 saddles from the same search were set against experiments, mostly for small molecules on silicon and metals, r²SCAN+rVV10's energy from the gas was off by 0.38 eV on average (70% of their mean size), and too low in 16. Against seven measured activation energies of eliminations from silanes, halodisilanes and germanes in the gas, r²SCAN+rVV10 with zero-point terms was off by 0.18 eV on average (8%), and missed our mark on the changes between like reactions (0.28 eV off, or about 100% of their mean size). On those molecules ωB97M-V (7%) and CCSD(T) (5%) met our marks. The highest step of one atom's removal didn't predict the measured activation energies of eight whole etches of Si and SiO₂, and missed our mark. Three of those, all by halogens or their atoms, had a stage for which no path to a stable product was found, and the other five were off by 0.8 eV on average (about 80%). These checks, and any counts of repeated searches, are from calculations in our DFT code, another code. The quickest 26 of 28 steps that were searched afresh in both codes had the same sort of outcome, though in one a search found only a part of the path. Their r²SCAN+rVV10 barriers and other energies differed by a mean 0.018 eV (under 2%), and by at most 0.05 eV but for two reaction energies (0.13 and 0.28 eV), whose searches probably found different products. The other 2 weren't compared. RPBE has no dispersion term, so can put a state that dispersion binds, as it does a large adsorbed molecule, far too high. The methods' agreement is therefore also counted without it. A value “on a cluster” is a hybrid's on the slab, corrected to the named method on a cluster that is cut from it, and so isn't independent of that hybrid's."], "members": [{"member": "0, (*O)₂SiF₂, bond to *O (a back bond)", "note": "Its own record lists a doubt.", "r²SCAN+rVV10": 0.74, "CCSD(T) on a cluster": 0.95, "HSE06-D3(BJ)": 0.78, "rev-vdW-DF2": 0.67, "RPBE": 0.61, "ωB97M-V on a cluster": 0.8}, {"member": "1, (*O)SiF₃, bond to *O (a back bond)", "note": "Its own record lists a doubt.", "r²SCAN+rVV10": 0.77, "CCSD(T) on a cluster": 1.02, "HSE06-D3(BJ)": 0.82, "rev-vdW-DF2": 0.67, "RPBE": 0.72, "ωB97M-V on a cluster": 0.87}], "agreement": {"margin": 0.03, "all methods but CCSD(T) on a cluster and RPBE and ωB97M-V on a cluster": {"on_each_member's_sign": {"agree": 2, "disagree": 0}, "on_each_pair's_order": {"agree": 0, "disagree": 0, "too_close_to_tell": 1}}, "all methods": {"on_each_member's_sign": {"agree": 2, "disagree": 0}, "on_each_pair's_order": {"agree": 0, "disagree": 0, "too_close_to_tell": 1}}, "HSE06-D3(BJ) against r²SCAN+rVV10": {"on_each_member's_sign": {"agree": 2, "disagree": 0}, "on_each_pair's_order": {"agree": 0, "disagree": 0, "too_close_to_tell": 1}, "mean_difference": 0.045, "mean_absolute_difference_as_percent_of_the_mean_size": 6.0, "mean_absolute_difference_in_changes_between_members_as_percent_of_their_mean_size": 33.3}, "rev-vdW-DF2 against r²SCAN+rVV10": {"on_each_member's_sign": {"agree": 2, "disagree": 0}, "on_each_pair's_order": {"agree": 0, "disagree": 0, "too_close_to_tell": 1}, "mean_difference": -0.085, "mean_absolute_difference_as_percent_of_the_mean_size": 11.3, "mean_absolute_difference_in_changes_between_members_as_percent_of_their_mean_size": 100.0}, "CCSD(T) on a cluster against r²SCAN+rVV10": {"on_each_member's_sign": {"agree": 2, "disagree": 0}, "on_each_pair's_order": {"agree": 0, "disagree": 0, "too_close_to_tell": 1}, "mean_difference": 0.23, "mean_absolute_difference_as_percent_of_the_mean_size": 30.5, "mean_absolute_difference_in_changes_between_members_as_percent_of_their_mean_size": 133.3}, "RPBE against r²SCAN+rVV10": {"on_each_member's_sign": {"agree": 2, "disagree": 0}, "on_each_pair's_order": {"agree": 0, "disagree": 0, "too_close_to_tell": 1}, "mean_difference": -0.09, "mean_absolute_difference_as_percent_of_the_mean_size": 11.9, "mean_absolute_difference_in_changes_between_members_as_percent_of_their_mean_size": 266.7}, "ωB97M-V on a cluster against r²SCAN+rVV10": {"on_each_member's_sign": {"agree": 2, "disagree": 0}, "on_each_pair's_order": {"agree": 0, "disagree": 0, "too_close_to_tell": 1}, "mean_difference": 0.08, "mean_absolute_difference_as_percent_of_the_mean_size": 10.6, "mean_absolute_difference_in_changes_between_members_as_percent_of_their_mean_size": 133.3}}}, {"quantity": "the largest rise on the whole way from the reactants to the products, any desorption included, in eV", "methods_and_checks": ["Plane-wave PAW DFT on slabs in VASP 6.6.1, with no zero-point terms. A learned potential proposed the structures, r²SCAN+rVV10 converged them, and any other method is a single point on those. Where 17 saddles from the same search were set against experiments, mostly for small molecules on silicon and metals, r²SCAN+rVV10's energy from the gas was off by 0.38 eV on average (70% of their mean size), and too low in 16. Against seven measured activation energies of eliminations from silanes, halodisilanes and germanes in the gas, r²SCAN+rVV10 with zero-point terms was off by 0.18 eV on average (8%), and missed our mark on the changes between like reactions (0.28 eV off, or about 100% of their mean size). On those molecules ωB97M-V (7%) and CCSD(T) (5%) met our marks. The highest step of one atom's removal didn't predict the measured activation energies of eight whole etches of Si and SiO₂, and missed our mark. Three of those, all by halogens or their atoms, had a stage for which no path to a stable product was found, and the other five were off by 0.8 eV on average (about 80%). These checks, and any counts of repeated searches, are from calculations in our DFT code, another code. The quickest 26 of 28 steps that were searched afresh in both codes had the same sort of outcome, though in one a search found only a part of the path. Their r²SCAN+rVV10 barriers and other energies differed by a mean 0.018 eV (under 2%), and by at most 0.05 eV but for two reaction energies (0.13 and 0.28 eV), whose searches probably found different products. The other 2 weren't compared. RPBE has no dispersion term, so can put a state that dispersion binds, as it does a large adsorbed molecule, far too high. The methods' agreement is therefore also counted without it. A value “on a cluster” is a hybrid's on the slab, corrected to the named method on a cluster that is cut from it, and so isn't independent of that hybrid's."], "members": [{"member": "0, (*O)₂SiF₂, bond to *O (a back bond)", "note": "Its own record lists a doubt.", "r²SCAN+rVV10": 0.74, "CCSD(T) on a cluster": 0.95, "HSE06-D3(BJ)": 0.78, "rev-vdW-DF2": 0.67, "RPBE": 0.73, "ωB97M-V on a cluster": 0.8}, {"member": "1, (*O)SiF₃, bond to *O (a back bond)", "note": "Its own record lists a doubt.", "r²SCAN+rVV10": 0.8, "CCSD(T) on a cluster": 1.02, "HSE06-D3(BJ)": 0.82, "rev-vdW-DF2": 0.67, "RPBE": 0.81, "ωB97M-V on a cluster": 0.87}], "agreement": {"margin": 0.03, "all methods but CCSD(T) on a cluster and RPBE and ωB97M-V on a cluster": {"on_each_member's_sign": {"agree": 2, "disagree": 0}, "on_each_pair's_order": {"agree": 0, "disagree": 0, "too_close_to_tell": 1}}, "all methods": {"on_each_member's_sign": {"agree": 2, "disagree": 0}, "on_each_pair's_order": {"agree": 0, "disagree": 0, "too_close_to_tell": 1}}, "HSE06-D3(BJ) against r²SCAN+rVV10": {"on_each_member's_sign": {"agree": 2, "disagree": 0}, "on_each_pair's_order": {"agree": 1, "disagree": 0}, "mean_difference": 0.03, "mean_absolute_difference_as_percent_of_the_mean_size": 3.9, "mean_absolute_difference_in_changes_between_members_as_percent_of_their_mean_size": 33.3}, "rev-vdW-DF2 against r²SCAN+rVV10": {"on_each_member's_sign": {"agree": 2, "disagree": 0}, "on_each_pair's_order": {"agree": 0, "disagree": 0, "too_close_to_tell": 1}, "mean_difference": -0.1, "mean_absolute_difference_as_percent_of_the_mean_size": 13.0, "mean_absolute_difference_in_changes_between_members_as_percent_of_their_mean_size": 100.0}, "CCSD(T) on a cluster against r²SCAN+rVV10": {"on_each_member's_sign": {"agree": 2, "disagree": 0}, "on_each_pair's_order": {"agree": 1, "disagree": 0}, "mean_difference": 0.215, "mean_absolute_difference_as_percent_of_the_mean_size": 27.9, "mean_absolute_difference_in_changes_between_members_as_percent_of_their_mean_size": 16.7}, "RPBE against r²SCAN+rVV10": {"on_each_member's_sign": {"agree": 2, "disagree": 0}, "on_each_pair's_order": {"agree": 1, "disagree": 0}, "mean_difference": 0.0, "mean_absolute_difference_as_percent_of_the_mean_size": 1.3, "mean_absolute_difference_in_changes_between_members_as_percent_of_their_mean_size": 33.3}, "ωB97M-V on a cluster against r²SCAN+rVV10": {"on_each_member's_sign": {"agree": 2, "disagree": 0}, "on_each_pair's_order": {"agree": 1, "disagree": 0}, "mean_difference": 0.065, "mean_absolute_difference_as_percent_of_the_mean_size": 8.4, "mean_absolute_difference_in_changes_between_members_as_percent_of_their_mean_size": 16.7}}}, {"quantity": "the saddle's energy from the gas, in eV", "methods_and_checks": ["Plane-wave PAW DFT on slabs in VASP 6.6.1, with no zero-point terms. A learned potential proposed the structures, r²SCAN+rVV10 converged them, and any other method is a single point on those. Where 17 saddles from the same search were set against experiments, mostly for small molecules on silicon and metals, r²SCAN+rVV10's energy from the gas was off by 0.38 eV on average (70% of their mean size), and too low in 16. Against seven measured activation energies of eliminations from silanes, halodisilanes and germanes in the gas, r²SCAN+rVV10 with zero-point terms was off by 0.18 eV on average (8%), and missed our mark on the changes between like reactions (0.28 eV off, or about 100% of their mean size). On those molecules ωB97M-V (7%) and CCSD(T) (5%) met our marks. The highest step of one atom's removal didn't predict the measured activation energies of eight whole etches of Si and SiO₂, and missed our mark. Three of those, all by halogens or their atoms, had a stage for which no path to a stable product was found, and the other five were off by 0.8 eV on average (about 80%). These checks, and any counts of repeated searches, are from calculations in our DFT code, another code. The quickest 26 of 28 steps that were searched afresh in both codes had the same sort of outcome, though in one a search found only a part of the path. Their r²SCAN+rVV10 barriers and other energies differed by a mean 0.018 eV (under 2%), and by at most 0.05 eV but for two reaction energies (0.13 and 0.28 eV), whose searches probably found different products. The other 2 weren't compared. RPBE has no dispersion term, so can put a state that dispersion binds, as it does a large adsorbed molecule, far too high. The methods' agreement is therefore also counted without it. A value “on a cluster” is a hybrid's on the slab, corrected to the named method on a cluster that is cut from it, and so isn't independent of that hybrid's."], "members": [{"member": "0, (*O)₂SiF₂, bond to *O (a back bond)", "note": "Its own record lists a doubt.", "r²SCAN+rVV10": -0.14, "CCSD(T) on a cluster": 0.35, "HSE06-D3(BJ)": 0.13, "rev-vdW-DF2": -0.03, "RPBE": 0.73, "ωB97M-V on a cluster": 0.17}, {"member": "1, (*O)SiF₃, bond to *O (a back bond)", "note": "Its own record lists a doubt.", "r²SCAN+rVV10": -0.08, "CCSD(T) on a cluster": 0.44, "HSE06-D3(BJ)": 0.21, "rev-vdW-DF2": 0.04, "RPBE": 0.81, "ωB97M-V on a cluster": 0.25}], "agreement": {"margin": 0.03, "all methods but CCSD(T) on a cluster and RPBE and ωB97M-V on a cluster": {"on_each_member's_sign": {"agree": 0, "disagree": 2}, "on_each_pair's_order": {"agree": 1, "disagree": 0}}, "all methods": {"on_each_member's_sign": {"agree": 0, "disagree": 2}, "on_each_pair's_order": {"agree": 1, "disagree": 0}}, "HSE06-D3(BJ) against r²SCAN+rVV10": {"on_each_member's_sign": {"agree": 0, "disagree": 2}, "on_each_pair's_order": {"agree": 1, "disagree": 0}, "mean_difference": 0.28, "mean_absolute_difference_as_percent_of_the_mean_size": 254.5, "mean_absolute_difference_in_changes_between_members_as_percent_of_their_mean_size": 33.3}, "rev-vdW-DF2 against r²SCAN+rVV10": {"on_each_member's_sign": {"agree": 0, "disagree": 1, "too_close_to_tell": 1}, "on_each_pair's_order": {"agree": 1, "disagree": 0}, "mean_difference": 0.115, "mean_absolute_difference_as_percent_of_the_mean_size": 104.5, "mean_absolute_difference_in_changes_between_members_as_percent_of_their_mean_size": 16.7}, "CCSD(T) on a cluster against r²SCAN+rVV10": {"on_each_member's_sign": {"agree": 0, "disagree": 2}, "on_each_pair's_order": {"agree": 1, "disagree": 0}, "mean_difference": 0.505, "mean_absolute_difference_as_percent_of_the_mean_size": 459.1, "mean_absolute_difference_in_changes_between_members_as_percent_of_their_mean_size": 50.0}, "RPBE against r²SCAN+rVV10": {"on_each_member's_sign": {"agree": 0, "disagree": 2}, "on_each_pair's_order": {"agree": 1, "disagree": 0}, "mean_difference": 0.88, "mean_absolute_difference_as_percent_of_the_mean_size": 800.0, "mean_absolute_difference_in_changes_between_members_as_percent_of_their_mean_size": 33.3}, "ωB97M-V on a cluster against r²SCAN+rVV10": {"on_each_member's_sign": {"agree": 0, "disagree": 2}, "on_each_pair's_order": {"agree": 1, "disagree": 0}, "mean_difference": 0.32, "mean_absolute_difference_as_percent_of_the_mean_size": 290.9, "mean_absolute_difference_in_changes_between_members_as_percent_of_their_mean_size": 33.3}}}, {"quantity": "the adsorption energy, in eV", "methods_and_checks": ["Plane-wave PAW DFT on slabs in VASP 6.6.1, with no zero-point terms. A learned potential proposed the structures, r²SCAN+rVV10 converged them, and any other method is a single point on those. Where 17 saddles from the same search were set against experiments, mostly for small molecules on silicon and metals, r²SCAN+rVV10's energy from the gas was off by 0.38 eV on average (70% of their mean size), and too low in 16. Against seven measured activation energies of eliminations from silanes, halodisilanes and germanes in the gas, r²SCAN+rVV10 with zero-point terms was off by 0.18 eV on average (8%), and missed our mark on the changes between like reactions (0.28 eV off, or about 100% of their mean size). On those molecules ωB97M-V (7%) and CCSD(T) (5%) met our marks. The highest step of one atom's removal didn't predict the measured activation energies of eight whole etches of Si and SiO₂, and missed our mark. Three of those, all by halogens or their atoms, had a stage for which no path to a stable product was found, and the other five were off by 0.8 eV on average (about 80%). These checks, and any counts of repeated searches, are from calculations in our DFT code, another code. The quickest 26 of 28 steps that were searched afresh in both codes had the same sort of outcome, though in one a search found only a part of the path. Their r²SCAN+rVV10 barriers and other energies differed by a mean 0.018 eV (under 2%), and by at most 0.05 eV but for two reaction energies (0.13 and 0.28 eV), whose searches probably found different products. The other 2 weren't compared. RPBE has no dispersion term, so can put a state that dispersion binds, as it does a large adsorbed molecule, far too high. The methods' agreement is therefore also counted without it. A value “on a cluster” is a hybrid's on the slab, corrected to the named method on a cluster that is cut from it, and so isn't independent of that hybrid's."], "members": [{"member": "0, (*O)₂SiF₂, bond to *O (a back bond)", "note": "Its own record lists a doubt.", "r²SCAN+rVV10": -0.88, "CCSD(T) on a cluster": -0.6, "HSE06-D3(BJ)": -0.65, "rev-vdW-DF2": -0.71, "RPBE": 0.11, "ωB97M-V on a cluster": -0.63}, {"member": "1, (*O)SiF₃, bond to *O (a back bond)", "note": "Its own record lists a doubt.", "r²SCAN+rVV10": -0.85, "CCSD(T) on a cluster": -0.58, "HSE06-D3(BJ)": -0.6, "rev-vdW-DF2": -0.62, "RPBE": 0.09, "ωB97M-V on a cluster": -0.63}], "agreement": {"margin": 0.03, "all methods but CCSD(T) on a cluster and RPBE and ωB97M-V on a cluster": {"on_each_member's_sign": {"agree": 2, "disagree": 0}, "on_each_pair's_order": {"agree": 0, "disagree": 0, "too_close_to_tell": 1}}, "all methods": {"on_each_member's_sign": {"agree": 0, "disagree": 2}, "on_each_pair's_order": {"agree": 0, "disagree": 0, "too_close_to_tell": 1}}, "HSE06-D3(BJ) against r²SCAN+rVV10": {"on_each_member's_sign": {"agree": 2, "disagree": 0}, "on_each_pair's_order": {"agree": 0, "disagree": 0, "too_close_to_tell": 1}, "mean_difference": 0.24, "mean_absolute_difference_as_percent_of_the_mean_size": 27.7, "mean_absolute_difference_in_changes_between_members_as_percent_of_their_mean_size": 66.7}, "rev-vdW-DF2 against r²SCAN+rVV10": {"on_each_member's_sign": {"agree": 2, "disagree": 0}, "on_each_pair's_order": {"agree": 0, "disagree": 0, "too_close_to_tell": 1}, "mean_difference": 0.2, "mean_absolute_difference_as_percent_of_the_mean_size": 23.1, "mean_absolute_difference_in_changes_between_members_as_percent_of_their_mean_size": 200.0}, "CCSD(T) on a cluster against r²SCAN+rVV10": {"on_each_member's_sign": {"agree": 2, "disagree": 0}, "on_each_pair's_order": {"agree": 0, "disagree": 0, "too_close_to_tell": 1}, "mean_difference": 0.275, "mean_absolute_difference_as_percent_of_the_mean_size": 31.8, "mean_absolute_difference_in_changes_between_members_as_percent_of_their_mean_size": 33.3}, "RPBE against r²SCAN+rVV10": {"on_each_member's_sign": {"agree": 0, "disagree": 2}, "on_each_pair's_order": {"agree": 0, "disagree": 0, "too_close_to_tell": 1}, "mean_difference": 0.965, "mean_absolute_difference_as_percent_of_the_mean_size": 111.6, "mean_absolute_difference_in_changes_between_members_as_percent_of_their_mean_size": 166.7}, "ωB97M-V on a cluster against r²SCAN+rVV10": {"on_each_member's_sign": {"agree": 2, "disagree": 0}, "on_each_pair's_order": {"agree": 0, "disagree": 0, "too_close_to_tell": 1}, "mean_difference": 0.235, "mean_absolute_difference_as_percent_of_the_mean_size": 27.2, "mean_absolute_difference_in_changes_between_members_as_percent_of_their_mean_size": 100.0}}}, {"quantity": "the reaction energy, in eV", "methods_and_checks": ["Plane-wave PAW DFT on slabs in VASP 6.6.1, with no zero-point terms. A learned potential proposed the structures, r²SCAN+rVV10 converged them, and any other method is a single point on those. Where 17 saddles from the same search were set against experiments, mostly for small molecules on silicon and metals, r²SCAN+rVV10's energy from the gas was off by 0.38 eV on average (70% of their mean size), and too low in 16. Against seven measured activation energies of eliminations from silanes, halodisilanes and germanes in the gas, r²SCAN+rVV10 with zero-point terms was off by 0.18 eV on average (8%), and missed our mark on the changes between like reactions (0.28 eV off, or about 100% of their mean size). On those molecules ωB97M-V (7%) and CCSD(T) (5%) met our marks. The highest step of one atom's removal didn't predict the measured activation energies of eight whole etches of Si and SiO₂, and missed our mark. Three of those, all by halogens or their atoms, had a stage for which no path to a stable product was found, and the other five were off by 0.8 eV on average (about 80%). These checks, and any counts of repeated searches, are from calculations in our DFT code, another code. The quickest 26 of 28 steps that were searched afresh in both codes had the same sort of outcome, though in one a search found only a part of the path. Their r²SCAN+rVV10 barriers and other energies differed by a mean 0.018 eV (under 2%), and by at most 0.05 eV but for two reaction energies (0.13 and 0.28 eV), whose searches probably found different products. The other 2 weren't compared. RPBE has no dispersion term, so can put a state that dispersion binds, as it does a large adsorbed molecule, far too high. The methods' agreement is therefore also counted without it. A value “on a cluster” is a hybrid's on the slab, corrected to the named method on a cluster that is cut from it, and so isn't independent of that hybrid's."], "members": [{"member": "0, (*O)₂SiF₂, bond to *O (a back bond)", "note": "Its own record lists a doubt.", "r²SCAN+rVV10": -0.39, "CCSD(T) on a cluster": -0.31, "HSE06-D3(BJ)": -0.31, "rev-vdW-DF2": -0.3, "RPBE": -0.1, "ωB97M-V on a cluster": -0.34}, {"member": "1, (*O)SiF₃, bond to *O (a back bond)", "note": "Its own record lists a doubt. It's to the lowest product found. The path's own is -0.20 eV in r²SCAN+rVV10.", "r²SCAN+rVV10": -0.26, "HSE06-D3(BJ)": -0.23, "rev-vdW-DF2": -0.3, "RPBE": -0.63}], "agreement": {"margin": 0.03, "all methods but CCSD(T) on a cluster and RPBE and ωB97M-V on a cluster": {"on_each_member's_sign": {"agree": 2, "disagree": 0}, "on_each_pair's_order": {"agree": 0, "disagree": 0, "too_close_to_tell": 1}}, "all methods": {"on_each_member's_sign": {"agree": 2, "disagree": 0}, "on_each_pair's_order": {"agree": 0, "disagree": 1}}, "HSE06-D3(BJ) against r²SCAN+rVV10": {"on_each_member's_sign": {"agree": 2, "disagree": 0}, "on_each_pair's_order": {"agree": 1, "disagree": 0}, "mean_difference": 0.055, "mean_absolute_difference_as_percent_of_the_mean_size": 16.9, "mean_absolute_difference_in_changes_between_members_as_percent_of_their_mean_size": 38.5}, "rev-vdW-DF2 against r²SCAN+rVV10": {"on_each_member's_sign": {"agree": 2, "disagree": 0}, "on_each_pair's_order": {"agree": 0, "disagree": 0, "too_close_to_tell": 1}, "mean_difference": 0.025, "mean_absolute_difference_as_percent_of_the_mean_size": 20.0, "mean_absolute_difference_in_changes_between_members_as_percent_of_their_mean_size": 100.0}, "RPBE against r²SCAN+rVV10": {"on_each_member's_sign": {"agree": 2, "disagree": 0}, "on_each_pair's_order": {"agree": 0, "disagree": 1}, "mean_difference": -0.04, "mean_absolute_difference_as_percent_of_the_mean_size": 101.5, "mean_absolute_difference_in_changes_between_members_as_percent_of_their_mean_size": 507.7}}}]}